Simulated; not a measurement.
{"formula": "Ag6InSb", "space_group": "P4/mmm", "property": "relaxed structure and formation energy", "method": {"name": "r²SCAN", "program": "dft", "known_error": "On alloys and other crystals with few anions or none in our tests, it missed measured formation enthalpies by 0.05 eV per atom and volumes by 1.5% on average. Its competing phases and elements may have used any of our builds. Put on one zero, their energies agreed within 0.13 meV per atom in nine of ten, but about one magnetic run in fifty ended in another state."}, "notes": ["A learned potential took the relaxation's first steps, and DFT finished it. No distortion of lower symmetry was looked for, except any that an order of spins or orbitals brings, so the crystal may be unstable against one.", "The values with spin–orbit coupling rest on a further run, with no atom moved. All the others leave it out.", "The hull is built from a list of measured and predicted phases of these elements, in the same method. Most of those were relaxed by a learned potential and then loosely by DFT, which in a few left the potential's cell as it was.", "In our tests the cohesive energies of 22 transition metals missed by 0.4 eV per atom on average, and a compound carries its elements' errors in proportion.", "The states at the Fermi level are averaged over about 0.1 eV.", "A label such as Ag1 counts that element's sites, in the structure's order.", "The formation energy is relative to fcc Ag, tetragonal In and rhombohedral Sb."], "structure": {"cell": {"a": 4.197, "c": 8.561}, "sites": [["Ag", "1a", 0, 0, 0], ["Ag", "1b", 0, 0, 0.5], ["Ag", "4i", 0, 0.5, 0.2442], ["In", "1c", 0.5, 0.5, 0], ["Sb", "1d", 0.5, 0.5, 0.5]], "relaxed_in": "r²SCAN", "before_relaxation": {"source": "a calculated one from the Alexandria database", "space_group": "P4/mmm", "cell": {"a": 4.266, "c": 8.544}, "sites": [["Ag", "1a", 0, 0, 0], ["Ag", "1b", 0, 0, 0.5], ["Ag", "4i", 0, 0.5, 0.2459], ["In", "1c", 0.5, 0.5, 0], ["Sb", "1d", 0.5, 0.5, 0.5]]}}, "values": {"formation_energy_eV_per_atom": 0.002, "energy_above_hull_meV_per_atom": 64, "cohesive_energy_eV_per_atom": 2.77, "band_gap_eV": 0.0, "states_at_fermi_level_per_eV_per_atom": 0.25, "unenhanced_sommerfeld_coefficient_mJ_per_K2_per_mol_of_atoms": 0.6, "density_g_per_cm3": 9.73, "volume_Å3_per_atom": 18.85, "magnetic_order": "none", "formation_energy_with_spin_orbit_eV_per_atom": 0.003, "band_gap_with_spin_orbit_eV": 0.0, "states_at_fermi_level_with_spin_orbit_per_eV_per_atom": 0.26, "dimensions_of_bonding": 3, "is_polar": false, "nearest_neighbours_Å": {"Ag–Ag": 2.96, "Ag–In": 2.96, "Ag–Sb": 2.97}, "neighbours": {"Ag1": "8 Ag at 2.96 Å and 4 In at 2.97 Å [cuboctahedron]", "Ag2": "4 Sb at 2.97 Å and 8 Ag at 3.03 Å [cuboctahedron]", "Ag3": "8 Ag (2 at 2.96, 4 at 2.97 and 2 at 3.03 Å), 2 In at 2.96 Å and 2 Sb at 3.03 Å [cuboctahedron]", "In": "12 Ag (8 at 2.96 and 4 at 2.97 Å) [cuboctahedron]", "Sb": "12 Ag (4 at 2.97 and 8 at 3.03 Å) [cuboctahedron]"}, "lowest_mixture_of_other_formulas": [{"formula": "Ag", "share_of_atoms": 0.75}, {"formula": "InSb", "space_group": "F-43m", "share_of_atoms": 0.25, "formation_energy_eV_per_atom": -0.249, "structure_is_from": "the Materials Project"}], "energy_above_that_mixture_meV_per_atom": 64}, "notes_on_the_results": {"notes": ["Another structure of this formula, one from Alexandria in space group P-6m2, lies 3 meV per atom above the crystal, which counts as a tie, and has nearly the same volume.", "No lower state came from starting with parallel or opposed spins."]}, "run_times": {"relaxation_and_ground_state": ["The learned potential PET-MAD, first guess at the structure, which DFT may not use (8 atoms): 11 s on 4 vCPUs (Intel Xeon).", "r²SCAN single point, 11 runs: from 7 s (8 atoms, 200 k-points, light settings) to 36 s (16 atoms, 108 k-points, spin-polarised, light settings) on 4 vCPUs (Intel Xeon), summing to 3.4 min.", "r²SCAN single point (16 atoms, 128 k-points, spin-polarised, light settings): 17 s on 16 vCPUs (Intel Xeon).", "r²SCAN relaxation (8 atoms, 294 k-points, 6 steps): 23 s on 4 vCPUs (Intel Xeon).", "r²SCAN relaxation (8 atoms, 576 k-points, 4 steps): 9 s on 16 vCPUs (AMD EPYC).", "r²SCAN single point with band energies (8 atoms, 294 k-points, bands at 158 k-points): 31 s on 4 vCPUs (Intel Xeon).", "r²SCAN single point with density of states (8 atoms, 128 k-points, 1,024-point k-mesh for the density of states): 20 s on 4 vCPUs (Intel Xeon).", "r²SCAN+SOC single point with density of states (8 atoms, 128 k-points, 1,024-point k-mesh for the density of states): 26 s on 16 vCPUs (Intel Xeon).", "Together these used 33 vCPU-minutes."]}}